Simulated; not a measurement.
{"formula": "Ba3Al(BO3)3", "space_group": "R-3", "property": "point defect", "of": {"defect": "B vacancy"}, "method": {"name": "r²SCAN supercell at one k-point, searched from several starting structures in PBEsol, corrected for its size, and set against HSE06's band edges", "program": "VASP 6.6.1, with our DFT code for the band edges and the permittivity, and pydefect 0.10.1 for the correction"}, "notes": ["Charges from +3 to −3 were calculated, in a supercell of 128 atoms whose images lie 12.6 Å apart. There, at one mean-value k-point, away from Γ, VASP relaxed 44 defect structures with PBEsol, and then, with r²SCAN, the best at each charge that the defect held. A relaxation stops, often at its first step in the second functional, once it is predicted to gain under 4 meV more in the first or 8 meV in the second, and that gain is counted. One that runs out of steps may have up to 50 meV left. The size correction (after Kumagai and Oba) uses a static permittivity of 10.1 to 10.5 by axis.", "The remaining notes are on the crystal's structure and ground state.", "The gap in r²SCAN is typically 20 to 30% too narrow, by our tests."], "caution": "Some of these results are doubtful; see the notes after them.", "structure": {"cell": {"a": 12.593, "c": 9.005}, "sites": [["Ba", "18f", 0.0377, 0.4717, 0.3012], ["Al", "3a", 0, 0, 0], ["Al", "3b", 0, 0, 0.5], ["B", "18f", 0.051, 0.173, 0.2333], ["O", "18f", 0.0153, 0.2562, 0.1935], ["O", "18f", 0.0268, 0.8914, 0.1315], ["O", "18f", 0.044, 0.1422, 0.3821]], "relaxed_in": "r²SCAN", "starting_structure": "a guess, made by putting other elements into another crystal's structure, and relaxing or resizing it with learned potentials"}, "values": {"host_band_gap_eV": 6.34, "stable_charges": [2, 1, 0, -1, -3], "transition_levels": [{"charges": "+2/+1", "above_valence_band_eV": 0.68, "below_conduction_band_eV": 5.67}, {"charges": "+1/0", "above_valence_band_eV": 1.77, "below_conduction_band_eV": 4.57}, {"charges": "0/-1", "above_valence_band_eV": 1.86, "below_conduction_band_eV": 4.48}, {"charges": "-1/-3", "above_valence_band_eV": 3.14, "below_conduction_band_eV": 3.2}], "formation_energy_with_fermi_level_at_valence_band_top_eV": {"+2": 1.0, "+1": 1.67, "0": 3.44, "-1": 5.3, "-2": 8.72, "-3": 11.58}, "formation_energy_with_fermi_level_in_mid_gap_eV": 2.07, "growth_for_these_energies": {"favours_the_defect": "most", "chemical_potentials_from_elements_at_0_K_eV": {"B": -5.27}, "in_equilibrium_with": ["O₂ gas at 1000 K and 1 bar", "solid Ba₃(BO₃)₂ from our own calculations", "solid BaB₂O₄ from our own calculations"]}, "opposite_growth": {"chemical_potentials_from_elements_at_0_K_eV": {"B": -0.25}, "in_equilibrium_with": ["solid Ba₃(BO₃)₂ from our own calculations", "solid BaB₂O₄ from our own calculations", "solid BaB₆ from the Materials Project"], "adds_to_formation_energy_eV": 5.02}, "unpaired_electrons": {"+2": 1, "+1": 0, "0": 1, "-1": 0, "-3": 0}, "capture_of_a_carrier": {"charge_before": -2, "captures": "hole", "zero_phonon_line_eV": 3.42, "relaxation_energy_eV": 2.57, "mean_phonon_energy_meV": 17, "huang_rhys_factor": 153.7, "classical_barrier_to_nonradiative_capture_eV": 0.07, "emission_peak_if_radiative_eV": null, "emission_width_at_300_K_eV": null}}, "ground_state": {"method": "r²SCAN", "program": "our DFT code", "energy_above_hull_meV_per_atom": 2, "magnetic_order": "none"}, "notes_on_the_results": {"notes": ["Aligned by the mean electrostatic potential, HSE06's valence-band top lies 0.86 eV below r²SCAN's, and its conduction-band bottom 0.23 eV above r²SCAN's, whose gap is 5.25 eV with the supercell's settings. Unless it is said below, a deep level stays put while those edges move, so its depth changes by that edge's shift.", "The level (−1/−3) takes more than one electron at once (negative U), and there the charge −2 lies 0.27 eV higher.", "At a charge of −3, its 3 nearest O (at first 1.38 Å away) move by 0.2 to 0.7 Å outwards. At a charge of −1, one O atom nearby moves 1.5 Å, and then has 1 O at 1.49 Å. At a charge of 0, with one unpaired electron and 90% of the atoms' spin on three O, one O atom nearby moves 1.3 Å, and then has 1 O at 1.38 Å, while one other O atom moves 0.7 Å away from the site. At a charge of +1, one O atom nearby moves 1.3 Å, into the empty site, and then has 2 O at 1.46 Å. At a charge of +2, with one unpaired electron and 76% of the atoms' spin on three O, one O atom nearby moves 1.4 Å, into the empty site, and then has 2 O at 1.37 Å.", "These energies put the crystal 2 meV per atom above its competing phases of other formulas, which is within the functional's error, so it is taken as level with them, which narrows the chemical potentials' range or fixes them.", "At a charge of −2 the defect can capture a hole from the valence-band top, which frees 3.42 eV. The atoms then move, by 6.9 amu^½ Å in mass-weighted distance, and give 2.57 eV to phonons, so the emission peaks at 0.84 eV. Of that relaxation, 0.32 eV is the correction for the cell's size, mostly for the ions' polarisation beyond it. The motion and its forces are only those within the cell. By the forces that set off that motion, the phonons' mean energy is 17 meV, and so the Huang–Rhys factor is 154. That makes the band 0.49 eV wide at half its height in the cold, and 0.87 eV at 300 K. The two states' parabolas cross 0.07 eV up, which is the classical barrier to capture without light. Any error in HSE06's gap passes into these energies. This capture is at the level (−1/−2), 3.42 eV above the valence-band top and 2.93 eV below the conduction-band bottom. That isn't among the levels above, since the state at a charge of −2 misses being stable by 0.27 eV where it comes nearest. In that state, with one unpaired electron and 89% of the atoms' spin on two O, its 3 nearest O (at first 1.38 Å away) move by 0.2 to 0.6 Å outwards. Stiff modes rule the phonons' mean energy, so the Huang–Rhys factor is a lower bound. By these energies so much of what the capture frees goes to phonons that it would hardly give light, so its peak and width are only for information. The hole is taken from its band's edge, though by this method it first traps itself in this crystal, by 0.76 eV, which would lower the zero-phonon line by as much. In our tests in GaN, this method's emission peaks were 0.15 to 0.9 eV too low.", "At a charge of +3 at least one starting structure didn't settle, or rearranged the whole cell, and is left out. At a charge of −1 or above, the vacancy's holes can bond the anions around it in many ways. So further starting structures brought those anions together, or moved one towards the empty site. The most promising new structures, if any, were also relaxed in r²SCAN, and count where it finds them clearly lower. A still lower one isn't ruled out.", "With the Fermi level at the valence-band top, the formation energy is 2.47 eV at a charge of +3. By these runs that charge is never stable, and in a larger cell the defect may not keep it.", "O₂ is taken as no richer than at 1000 K and 1 bar, and all else is at 0 K. With the Fermi level less than 2.48 eV below the conduction-band bottom its energy is below zero, so it would form until it had pushed the Fermi level back.", "The size correction reaches 1.6 eV, so the energy at a charge of −3 is less sure. The level (+2/+1) lies inside r²SCAN's own valence band, and would leave the gap if it moved with that edge to HSE06's. By this method, the last hole at a charge of +2 is bound hardly more deeply, if at all, than one that traps itself in the perfect crystal, which gains 0.76 eV with its self-interaction avoided. So it may belong or pass to the host, and that charge may not be stable. The charge 0 is stable by only 0.04 eV, which is within this method's error, so it may not be stable at all. Only the nearest neighbours are listed, so longer bonds may be left out. HSE06 often makes so wide a gap too narrow, by a few tenths of an eV or, in the widest, by over 2 eV, so levels may lie further from one edge or both than is given, and one just inside the true gap may be missed. The edges' error also passes into the formation energies of charged states, and of those with a shallow or localised carrier."], "on_the_method": {"known_error": "This sort of defect wasn't checked systematically, but donors' levels deeper than 0.1 eV were 0.4 eV from measured ones on average, and anion vacancies' 0.6 eV; formation energies were 0.5 eV off for Schottky and Frenkel pairs, nearly all in halides, and a like calculation of neutral oxygen vacancies was 0.8 eV off."}}, "run_times": {"this_property": ["Our DFT code, r²SCAN single point (32 atoms, 3×3×3 k-mesh): 16 s on 4 vCPUs (AMD EPYC).", "Our DFT code, HSE06 single point with band energies (32 atoms, 3×3×3 k-mesh, bands at 1 k-point): 84 s on 16 vCPUs (AMD EPYC).", "Our DFT code, r²SCAN single point with band energies (32 atoms, 54 k-points, bands at 4 k-points): 10 s on 16 vCPUs (AMD EPYC).", "Our DFT code, r²SCAN DFPT Γ-point phonons, permittivity and Born charges with their ground state (32 atoms, 3×3×3 k-mesh, further k-points of its own for the field's response): 43 s on 16 vCPUs (AMD EPYC).", "pydefect, finite-size charge corrections, 49 runs: 2 to 4 s each on 4 vCPUs, summing to 2.1 min.", "Its runs, timed or not, include those on the perfect crystal, and any on an element, but not those behind its hull of competing phases."]}}